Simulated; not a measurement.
{"stack_from_the_bottom_up": "MoSi2(110) | 2 atomic planes of TiN(001) | MoSi2(110)", "subject": "The electrical resistance and the adhesion of a thin crystalline layer between two conductors, as at the floor of a via in a chip's wiring.", "series": ["Conductors on both sides of 2 atomic planes of TiN(001) (what changes is the conductor, and with it the match of the lattices)", "Films of TiN(001) between two crystals of MoSi2(110) (what changes is the film's thickness)"], "method": {"structure": "Plane-wave PAW r²SCAN in our DFT code, at 0 K, with a smooth cutoff centred on 510 eV and no spin–orbit coupling. The slab has 228 atoms and 107 Å², with vacuum beyond it and a dipole correction. Its crystals share one plane lattice, at which each bulk was relaxed along the normal. Each lead's outer planes keep that bulk's spacing, and the upper ones move as one block. The rest was relaxed with 10 k-points in the plane and 0.2 eV of Gaussian smearing, without spin.", "search": "The learned potentials PET-MAD-XS and PET-MAD proposed forms, in 360 relaxations and short anneals. Those varied each crystal's translation and twin, and the number of each lead's atoms at its face (by whole formula units), which come from or go to its bulk. 2 of 2 independent searches ended within 0.01 J/m² of PET-MAD's lowest. r²SCAN relaxed 3 forms, and the lowest that kept both leads' crystals whole is given, whose start PET-MAD had put 0.01 J/m² over its own. The faces, their terminations and orientation, and the repeat were chosen, and not searched. The interfaces were kept sharp, so mixing and reaction weren't tried.", "resistance": "Landauer transmission at zero bias between two semi-infinite perfect crystals, from plane-wave PAW DFT in our DFT code, in r²SCAN, PBEsol and LAK (the meta-GGA of Lebeda, Aschebrock and Kümmel), all on one structure. The junction's potential comes from a slab of 408 atoms, with about 15 Å or more of each crystal, k-points that span 38 Å or more, a Gaussian smearing of 0.1 eV and no search for lower electronic states. Each crystal's potential comes from a bulk run of its own. The plane waves fade out smoothly around 510 eV in r²SCAN, 480 eV in PBEsol and 570 eV in LAK. The conductance per area, G, is averaged over the electrons' energies at 300 K, with the atoms at rest, and is summed over 50 inequivalent k-points in r²SCAN, on a fixed mesh of 12×8. With G₁ and G₂ the perfect crystals' ballistic conductances, the specific resistance is 1/G − (1/G₁ + 1/G₂)/2, a formula that takes the arriving electrons' directions to be randomised. 1 fΩ m² is 10⁻¹⁵ Ω m².", "adhesion": "The work of adhesion parts two materials. A bare lead is left with a perfect, pure face, for which any atoms come from or go to its bulk, and a film stays on its other side. The stack has the same layers from both ends, so only its upper side was parted. Each half keeps the stack's plane lattice, and was shaken and relaxed by r²SCAN, with no search for reconstructions. The energies are single points with 18 k-points and 0.15 eV of smearing, extrapolated to none, each with a search for lower electronic states, which tries other magnetic orders in r²SCAN only. PBEsol and RPBE use r²SCAN's structures, scaled evenly to their own mean volume of the two leads."}, "checks_and_errors": {"resistance": "This method missed its lab check. On sharp joins of 27 pairs of elemental metals, the main method differed from the resistances measured in cold, mostly sputtered multilayers by a factor of 1.8 on average, with 16 too high, and several off by over threefold. A magnet counted by a quarter of the sum of its two spins' resistances. Without the 4 pairs that mix most in those samples the mean factor was 1.6. Where two pairs' measurements differ by over 75%, it ordered them rightly 83% of the time. Through a layer of h-BN it was many orders of magnitude under the one measurement, whose transferred sheet may not have been in clean contact. We found no usable measurement for a conducting liner, a residue or a compound's join. As a second code, SIESTA with TBtrans repeated 88 of our smaller junctions in PBEsol, on the same structures and by the same formula. Of those, 53 had a liner or residue, and 81 were drawn at random. It gave no result on 2 more. It hadn't finished 2 more. Our DFT code's whole resistance differed from SIESTA's by a median 1.9%, and by at most 17%.", "adhesion": "Works of adhesion missed our lab check, on 12 similar pairs, nearly all with Cu. Clean cells at 0 K differed from the measurements, most of which were made hot, by 99% of their size on average (10 too high).", "our_tests_of_these_stacks": "In 12 stacks, longer leads with refined k-points moved the resistance by under 4%, but by 9% through graphene. In eight, denser k-points moved the work by under 1%. Relaxing 4 Å more of each lead moved the work by up to 3%, and the resistance by up to 4% in six joins and by 5, 9 and 21% through three crystalline films. In 11 such stacks drawn at random, a search of twice the effort from another seed found a form over 0.01 J/m² lower once, by 0.08 J/m². The match matters more: Mo(001) | TiN(001) | Mo(001) had about three times the resistance and twice the adhesion with Mo[100] along TiN[110], atom for atom, as with their cube axes aligned, at 8:9 cells. ", "limits": "The film has no vacancies or grain boundaries, and its atoms are at rest, so it lacks a real film's own resistivity, and its resistance needn't rise with its thickness. A real liner is often amorphous, off its formula or oxidised. A small repeat has no widely spaced misfit dislocations, and fixes the crystals' orientation and strain."}, "layers_in_r²SCAN": {"lower MoSi2": {"crystal": "C11b", "surface_cells": 6, "principal_strains_in_the_plane_percent": [1.3, -0.9], "strain_along_the_normal_percent": 0.0}, "TiN": {"crystal": "rock salt", "surface_cells": 12, "principal_strains_in_the_plane_percent": [1.8, -2.5], "height_from_its_lowest_atom_to_its_highest_A": 2.66, "mean_and_largest_distance_of_an_atom_from_its_crystal's_site_A": [0.22, 0.37], "least_angle_between_its_closest_rows_of_metal_or_Si_atoms_and_those_of_the_crystal_below_deg": 3}, "upper MoSi2": {"crystal": "C11b", "surface_cells": 6, "principal_strains_in_the_plane_percent": [1.3, -0.9], "strain_along_the_normal_percent": 0.0, "least_angle_between_its_closest_rows_of_metal_or_Si_atoms_and_those_of_the_crystal_below_deg": 3}, "atoms_added_to_the_lower_and_the_upper_lead's_perfect_face": [0, 0]}, "resistance": {"by_method": {"r²SCAN": {"specific_resistance_fOhm_m2": 8.66, "conductance_per_fOhm_m2": 0.0565, "perfect_crystal's_ballistic_conductance_per_fOhm_m2": 0.111, "percent_of_channels_reflected": 48.9, "change_in_the_resistance_on_every_other_k_point_percent": 1.9}, "PBEsol": {"specific_resistance_fOhm_m2": 7.67, "conductance_per_fOhm_m2": 0.06198, "perfect_crystal's_ballistic_conductance_per_fOhm_m2": 0.118, "percent_of_channels_reflected": 47.6, "change_in_the_resistance_on_every_other_k_point_percent": 0.7}, "LAK": {"specific_resistance_fOhm_m2": 9.18, "conductance_per_fOhm_m2": 0.05316, "perfect_crystal's_ballistic_conductance_per_fOhm_m2": 0.104, "percent_of_channels_reflected": 48.8, "program's_estimate_of_the_k_sum's_error_in_the_conductance_percent": 1.0}}, "range_across_methods_as_percent_of_their_mean": 17.8, "what_it_adds_to_a_via_of_10_by_10_nm_in_r²SCAN_ohm": 86.6}, "adhesion": {"TiN | upper MoSi2": {"work_of_adhesion_J_m2": {"r²SCAN": 1.27, "PBEsol": 1.55, "RPBE": 0.87}, "work_functions_of_the_parted_faces_in_r²SCAN_eV": {"lower half": 2.81, "upper half": 4.13}}}, "with_copper_for_comparison": {"Cu(111) | 2 atomic planes of TiN(001) | Cu(111)": {"specific_resistance_fOhm_m2": {"r²SCAN": 1.26, "PBEsol": 1.24, "LAK": 1.28}, "work_of_adhesion_J_m2": {"r²SCAN": 1.48, "PBEsol": 1.62, "RPBE": 0.89}}}, "bonds_and_charges_in_r²SCAN": {"lower MoSi2 | TiN": {"spacing_of_the_two_first_layers_A": 2.6, "their_ranges_of_heights_A": [0.35, 0.62], "pairs_of_the_two_materials": {"Si-N": {"shortest_A": 2.73}, "Si-Ti": {"shortest_A": 2.57, "within_3.07_A": {"per_nm2": 14.1, "mean_A": 2.79}}, "Mo-N": {"shortest_A": 2.32, "within_2.59_A": {"per_nm2": 2.8, "mean_A": 2.39}}, "Mo-Ti": {"shortest_A": 2.87, "within_3.48_A": {"per_nm2": 13.1, "mean_A": 3.11}}}, "atoms_at_the_interface": {"lower MoSi2": {"Si": {"atoms": 12, "mean_bader_charge_e": -0.22}, "Mo": {"atoms": 6, "mean_bader_charge_e": 0.19}}, "TiN": {"Ti": {"atoms": 12, "mean_bader_charge_e": 1.8}, "N": {"atoms": 12, "mean_bader_charge_e": -1.68}}}}, "TiN | upper MoSi2": {"spacing_of_the_two_first_layers_A": 2.6, "their_ranges_of_heights_A": [0.62, 0.35], "pairs_of_the_two_materials": {"N-Si": {"shortest_A": 2.73}, "N-Mo": {"shortest_A": 2.32, "within_2.59_A": {"per_nm2": 2.8, "mean_A": 2.39}}, "Ti-Si": {"shortest_A": 2.57, "within_3.07_A": {"per_nm2": 14.1, "mean_A": 2.79}}, "Ti-Mo": {"shortest_A": 2.87, "within_3.48_A": {"per_nm2": 13.1, "mean_A": 3.11}}}, "atoms_at_the_interface": {"TiN": {"Ti": {"atoms": 12, "mean_bader_charge_e": 1.8}, "N": {"atoms": 12, "mean_bader_charge_e": -1.68}}, "upper MoSi2": {"Mo": {"atoms": 6, "mean_bader_charge_e": 0.19}, "Si": {"atoms": 12, "mean_bader_charge_e": -0.22}}}}, "the leads' deeper relaxed planes": {"lower MoSi2": {"Si": {"atoms": 24, "mean_bader_charge_e": -0.08}, "Mo": {"atoms": 12, "mean_bader_charge_e": 0.16}}, "upper MoSi2": {"Mo": {"atoms": 12, "mean_bader_charge_e": 0.16}, "Si": {"atoms": 24, "mean_bader_charge_e": -0.08}}}, "net_bader_charge_e_per_nm2": {"lower MoSi2": -1.4, "TiN": 2.8, "upper MoSi2": -1.4}}, "notes": ["In r²SCAN, PBEsol and LAK: a crystal has few channels. "], "structure": {"about": "The relaxed slab. Its first 36 atoms and its next 36 are perfect crystal, which the lower and the upper lead continue.", "cell_A": [[9.0158, 0.0, 0.0], [-2.5246, 11.8267, 0.0], [0.0, 0.0, 39.0]], "atoms_A": [["Si", 6.564, 9.206, 8.764], ["Si", 6.745, 1.321, 8.764], ["Si", 4.401, 5.264, 8.764], ["Si", 2.056, 9.206, 8.764], ["Si", 2.237, 1.321, 8.764], ["Si", -0.107, 5.264, 8.764], ["Si", 4.254, 10.505, 8.764], ["Si", 4.435, 2.621, 8.764], ["Si", 2.091, 6.563, 8.764], ["Si", -0.254, 10.505, 8.764], ["Si", -0.073, 2.621, 8.764], ["Si", 6.598, 6.563, 8.764], ["Mo", 4.327, 7.884, 8.764], ["Mo", 4.508, 0.0, 8.764], ["Mo", 2.164, 3.942, 8.764], ["Mo", -0.18, 7.884, 8.764], ["Mo", 0.0, 0.0, 8.764], ["Mo", 6.672, 3.942, 8.764], ["Si", 5.392, 11.177, 6.5], ["Si", 5.573, 3.292, 6.5], ["Si", 3.229, 7.235, 6.5], ["Si", 0.884, 11.177, 6.5], ["Si", 1.065, 3.292, 6.5], ["Si", -1.279, 7.235, 6.5], ["Si", 5.607, 0.65, 6.5], ["Si", 3.263, 4.592, 6.5], ["Si", 0.919, 8.534, 6.5], ["Si", 1.099, 0.65, 6.5], ["Si", 7.771, 4.592, 6.5], ["Si", 5.426, 8.534, 6.5], ["Mo", 3.155, 9.856, 6.5], ["Mo", 3.336, 1.971, 6.5], ["Mo", 0.992, 5.913, 6.5], ["Mo", -1.352, 9.856, 6.5], ["Mo", 7.844, 1.971, 6.5], ["Mo", 5.5, 5.913, 6.5], ["Mo", 5.123, 8.234, 29.571], ["Mo", 7.467, 4.292, 29.571], ["Mo", 0.795, 0.35, 29.571], ["Mo", 0.615, 8.234, 29.571], ["Mo", 2.959, 4.292, 29.571], ["Mo", 5.303, 0.35, 29.571], ["Si", 5.196, 5.613, 29.571], ["Si", 7.54, 1.671, 29.571], ["Si", -1.656, 9.556, 29.571], ["Si", 0.688, 5.613, 29.571], ["Si", 3.032, 1.671, 29.571], ["Si", 2.852, 9.556, 29.571], ["Si", 2.886, 6.913, 29.571], ["Si", 5.23, 2.971, 29.571], ["Si", 5.049, 10.855, 29.571], ["Si", 7.394, 6.913, 29.571], ["Si", 0.722, 2.971, 29.571], ["Si", 0.542, 10.855, 29.571], ["Mo", 3.95, 10.206, 31.836], ["Mo", 6.295, 6.263, 31.836], ["Mo", -0.377, 2.321, 31.836], ["Mo", -0.557, 10.206, 31.836], ["Mo", 1.787, 6.263, 31.836], ["Mo", 4.131, 2.321, 31.836], ["Si", 4.024, 7.585, 31.836], ["Si", 6.368, 3.642, 31.836], ["Si", 6.187, 11.527, 31.836], ["Si", -0.484, 7.585, 31.836], ["Si", 1.86, 3.642, 31.836], ["Si", 1.679, 11.527, 31.836], ["Si", 1.714, 8.884, 31.836], ["Si", 4.058, 4.942, 31.836], ["Si", 6.402, 1.0, 31.836], ["Si", 6.221, 8.884, 31.836], ["Si", -0.45, 4.942, 31.836], ["Si", 1.894, 1.0, 31.836], ["Si", 1.14, 3.226, 15.528], ["Si", -1.252, 7.179, 15.561], ["Si", 5.394, 11.187, 15.617], ["Si", 5.542, 3.292, 15.44], ["Si", 3.189, 7.323, 15.36], ["Si", 0.876, 11.178, 15.694], ["Si", 7.724, 4.691, 15.521], ["Si", 5.368, 8.592, 15.498], ["Si", 5.628, 0.555, 15.575], ["Si", 3.305, 4.539, 15.345], ["Si", 0.938, 8.556, 15.512], ["Si", 1.087, 0.628, 15.66], ["Mo", 7.827, 2.077, 15.64], ["Mo", 5.405, 5.941, 15.568], ["Mo", 3.163, 9.844, 15.401], ["Mo", 3.359, 1.98, 15.464], ["Mo", 1.085, 5.888, 15.625], ["Mo", -1.356, 9.771, 15.598], ["Si", -0.1, 5.254, 13.303], ["Si", 6.573, 9.208, 13.318], ["Si", 6.753, 1.326, 13.357], ["Si", 4.407, 5.276, 13.242], ["Si", 2.039, 9.225, 13.271], ["Si", 2.233, 1.297, 13.328], ["Si", 6.598, 6.581, 13.299], ["Si", 4.266, 10.516, 13.297], ["Si", 4.443, 2.597, 13.265], ["Si", 2.082, 6.555, 13.261], ["Si", -0.253, 10.507, 13.377], ["Si", -0.081, 2.619, 13.324], ["Mo", 6.677, 3.966, 13.291], ["Mo", 4.345, 7.862, 13.239], ["Mo", 4.505, 0.005, 13.291], ["Mo", 2.145, 3.951, 13.257], ["Mo", -0.182, 7.861, 13.302], ["Mo", 0.002, 0.006, 13.327], ["Si", -1.28, 7.234, 11.023], ["Si", 5.395, 11.181, 11.039], ["Si", 5.573, 3.29, 11.018], ["Si", 3.223, 7.238, 11.007], ["Si", 0.88, 11.176, 11.043], ["Si", 1.055, 3.28, 11.012], ["Si", 5.436, 8.545, 11.012], ["Si", 5.609, 0.647, 11.044], ["Si", 3.264, 4.587, 11.008], ["Si", 0.916, 8.538, 11.024], ["Si", 1.1, 0.648, 11.041], ["Si", 7.774, 4.595, 11.018], ["Mo", 5.506, 5.91, 11.015], ["Mo", 3.16, 9.855, 11.023], ["Mo", 3.329, 1.973, 11.027], ["Mo", 0.987, 5.914, 11.02], ["Mo", -1.35, 9.857, 11.042], ["Mo", 7.842, 1.972, 11.039], ["Ti", 6.286, 10.29, 18.309], ["Ti", 3.323, 10.347, 18.376], ["Ti", 0.287, 10.273, 18.444], ["Ti", -0.017, 1.335, 18.277], ["Ti", 5.924, 1.384, 18.057], ["Ti", 2.931, 1.271, 18.252], ["Ti", 0.007, 4.291, 17.836], ["Ti", 6.191, 4.373, 17.838], ["Ti", 2.879, 4.175, 17.856], ["Ti", 0.136, 7.409, 17.958], ["Ti", 6.316, 7.423, 17.85], ["Ti", 3.265, 7.492, 17.961], ["N", 4.865, 11.731, 18.371], ["N", 1.874, 11.727, 18.459], ["N", -1.125, 11.739, 18.417], ["N", 7.546, 2.742, 17.993], ["N", 4.465, 2.829, 18.074], ["N", 1.472, 2.787, 18.203], ["N", 7.652, 5.871, 18.107], ["N", 4.756, 5.92, 17.861], ["N", 1.569, 5.845, 17.894], ["N", -1.246, 8.916, 18.197], ["N", 4.783, 8.848, 18.279], ["N", 1.739, 8.835, 18.312], ["Ti", 7.461, 0.002, 20.5], ["Ti", 4.589, 0.119, 20.48], ["Ti", -1.248, 11.746, 20.497], ["Ti", 7.484, 2.958, 20.059], ["Ti", 4.537, 3.023, 20.084], ["Ti", 1.543, 2.91, 20.279], ["Ti", 7.672, 5.831, 20.027], ["Ti", 4.656, 5.848, 19.891], ["Ti", 1.62, 5.773, 19.959], ["Ti", -1.374, 8.697, 20.485], ["Ti", 4.807, 8.711, 20.377], ["Ti", 1.677, 8.628, 20.374], ["N", 5.996, 1.507, 20.132], ["N", 3.003, 1.465, 20.262], ["N", -0.078, 1.552, 20.343], ["N", 6.068, 4.382, 19.919], ["N", 3.069, 4.394, 19.876], ["N", 0.077, 4.389, 19.965], ["N", 6.189, 7.205, 20.137], ["N", 3.204, 7.286, 20.023], ["N", 0.16, 7.272, 20.056], ["N", 6.307, 10.249, 20.228], ["N", 3.374, 10.275, 20.441], ["N", 0.186, 10.2, 20.474], ["Mo", -0.36, 2.216, 22.696], ["Mo", -0.462, 10.178, 22.768], ["Mo", 1.779, 6.275, 22.935], ["Mo", 4.107, 2.312, 22.871], ["Mo", 3.858, 10.232, 22.71], ["Mo", 6.298, 6.347, 22.739], ["Si", 6.234, 11.428, 22.815], ["Si", -0.426, 7.527, 22.838], ["Si", 1.838, 3.738, 22.761], ["Si", 1.637, 11.58, 22.991], ["Si", 4.004, 7.563, 22.823], ["Si", 6.38, 3.665, 22.675], ["Si", 6.327, 1.067, 22.807], ["Si", 6.194, 8.94, 22.774], ["Si", -0.452, 4.932, 22.719], ["Si", 1.925, 1.0, 22.896], ["Si", 1.754, 8.797, 22.976], ["Si", 4.066, 4.942, 22.642], ["Mo", 7.465, 4.287, 25.009], ["Mo", 0.79, 0.327, 25.045], ["Mo", 0.597, 8.257, 25.096], ["Mo", 2.962, 4.287, 25.045], ["Mo", 5.322, 0.342, 25.078], ["Mo", 5.124, 8.258, 25.033], ["Si", 7.547, 1.673, 25.011], ["Si", -1.655, 9.538, 25.037], ["Si", 0.676, 5.603, 25.038], ["Si", 3.023, 1.696, 25.07], ["Si", 2.86, 9.564, 25.074], ["Si", 5.195, 5.613, 24.958], ["Si", 5.234, 2.995, 25.007], ["Si", 5.042, 10.865, 25.033], ["Si", 7.385, 6.911, 25.017], ["Si", 0.714, 2.966, 24.978], ["Si", 0.536, 10.844, 25.093], ["Si", 2.903, 6.895, 25.064], ["Mo", 6.292, 6.263, 27.294], ["Mo", -0.375, 2.32, 27.296], ["Mo", -0.564, 10.209, 27.321], ["Mo", 1.782, 6.264, 27.313], ["Mo", 4.138, 2.32, 27.308], ["Mo", 3.955, 10.205, 27.315], ["Si", 6.367, 3.645, 27.294], ["Si", 6.183, 11.524, 27.318], ["Si", -0.494, 7.574, 27.324], ["Si", 1.858, 3.645, 27.292], ["Si", 1.678, 11.532, 27.328], ["Si", 4.026, 7.581, 27.312], ["Si", 4.062, 4.943, 27.293], ["Si", 6.412, 1.012, 27.323], ["Si", 6.222, 8.885, 27.312], ["Si", -0.453, 4.938, 27.296], ["Si", 1.893, 1.003, 27.318], ["Si", 1.719, 8.881, 27.329]]}, "run_times": ["r²SCAN relaxation of a bulk crystal, in our DFT code (3 atoms): 16 s on 16 vCPUs (AMD EPYC).", "r²SCAN relaxation of a bulk crystal, in our DFT code (2 atoms): 6 s on 8 vCPUs (AMD EPYC).", "r²SCAN relaxation of the bulk crystals on their common plane lattice, in our DFT code (3 atoms): 89 s on 16 vCPUs (AMD EPYC).", "search for the stack's forms with the learned potentials PET-MAD-XS and PET-MAD, 2 runs (228 atoms): 1,327 to 1,401 s each on 16 vCPUs (Intel Xeon).", "r²SCAN relaxation of the stack, in our DFT code, 3 runs (228 atoms): 62 to 67 s each on one H100.", "r²SCAN single point, in our DFT code, 2 runs (138 to 228 atoms): 81 to 142 s each on one H100.", "r²SCAN relaxation of one of the parted halves, in our DFT code (138 atoms): 24 s on one H100.", "PBEsol relaxation of a bulk crystal, in our DFT code (3 atoms): 18 s on 16 vCPUs (AMD EPYC).", "PBEsol single point, in our DFT code, 2 runs (138 to 228 atoms): 35 to 50 s each on one H100.", "RPBE relaxation of a bulk crystal, in our DFT code (3 atoms): 26 s on 16 vCPUs (AMD EPYC).", "RPBE single point, in our DFT code, 2 runs (138 to 228 atoms): 37 to 56 s each on one H100.", "r²SCAN relaxation of one of the parted halves, in our DFT code (90 atoms): 105 s on 16 vCPUs (AMD EPYC).", "r²SCAN single point, in our DFT code (90 atoms): 1,479 s on 16 vCPUs (AMD EPYC).", "PBEsol single point, in our DFT code (90 atoms): 492 s on 16 vCPUs (AMD EPYC).", "RPBE single point, in our DFT code (90 atoms): 670 s on 16 vCPUs (AMD EPYC).", "r²SCAN transmission in our DFT code (408 atoms): 201 s on one H100.", "PBEsol transmission in our DFT code (408 atoms): 172 s on one H100.", "LAK transmission in our DFT code, 2 runs (408 atoms): 208 to 1,310 s each on one H100."]}